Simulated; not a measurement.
{"formula": "Hf6MnIr5", "space_group": "Immm", "property": "relaxed structure and formation energy", "method": {"name": "r²SCAN", "program": "dft", "known_error": "On alloys and other crystals with few anions or none in our tests, it missed measured formation enthalpies by 0.05 eV per atom and volumes by 1.5% on average. Its competing phases and elements may have used any of our builds. Put on one zero, their energies agreed within 0.13 meV per atom in nine of ten, but about one magnetic run in fifty ended in another state."}, "notes": ["A learned potential took the relaxation's first steps, and DFT finished it. No distortion of lower symmetry was looked for, except any that an order of spins or orbitals brings, so the crystal may be unstable against one.", "The values with spin–orbit coupling rest on a further run, with no atom moved. All the others leave it out.", "The hull is built from a list of measured and predicted phases of these elements, in the same method. Most of those were relaxed by a learned potential and then loosely by DFT, which in a few left the potential's cell as it was.", "In our tests the cohesive energies of 22 transition metals missed by 0.4 eV per atom on average, and a compound carries its elements' errors in proportion.", "The states at the Fermi level are averaged over about 0.1 eV.", "A label such as Hf1 counts that element's sites, in the structure's order.", "The formation energy is relative to hcp Hf, antiferromagnetic δ-Mn (lower in r²SCAN than its usual form) and fcc Ir.", "Our list of phases has no other structure of this formula, so none was compared."], "values": {"formation_energy_eV_per_atom": -0.83, "energy_above_hull_meV_per_atom": 85, "cohesive_energy_eV_per_atom": 7.25, "band_gap_eV": 0.0, "states_at_fermi_level_per_eV_per_atom": 0.68, "unenhanced_sommerfeld_coefficient_mJ_per_K2_per_mol_of_atoms": 1.61, "density_g_per_cm3": 16.78, "volume_Å3_per_atom": 17.21, "magnetic_order": "none", "formation_energy_with_spin_orbit_eV_per_atom": -0.835, "band_gap_with_spin_orbit_eV": 0.0, "states_at_fermi_level_with_spin_orbit_per_eV_per_atom": 0.66, "dimensions_of_bonding": 3, "is_polar": false, "nearest_neighbours_Å": {"Hf–Ir": 2.71, "Hf–Mn": 2.8}, "neighbours": {"Hf1": "6 Ir (2 at 2.74, 2 at 2.80 and 2 at 3.02 Å), 2 Mn at 2.80 Å and 6 Hf (1 at 3.19, 1 at 3.20 and 4 at 3.24 Å)", "Hf2": "7 Ir at 2.71 to 2.97 Å, 1 Mn at 2.80 Å and 6 Hf at 3.17 to 3.36 Å", "Mn": "8 Hf at 2.80 Å and 6 Ir at 3.20 Å", "Ir1": "8 Hf (4 at 2.78 and 4 at 2.80 Å) and 2 Mn at 3.20 Å", "Ir2": "8 Hf (2 at 2.74, 4 at 2.81 and 2 at 2.97 Å), 2 Mn at 3.20 Å and 4 Ir at 3.21 Å", "Ir3": "8 Hf (2 at 2.71, 4 at 2.80 and 2 at 3.02 Å) and 4 Ir at 3.21 Å"}, "lowest_mixture_of_other_formulas": [{"formula": "HfIr", "space_group": "Cmcm", "share_of_atoms": 0.75, "formation_energy_eV_per_atom": -1.053, "structure_is_by_analogy": true}, {"formula": "Hf2Ir", "space_group": "Pnma", "share_of_atoms": 0.125, "formation_energy_eV_per_atom": -0.812, "structure_is_from": "OQMD"}, {"formula": "HfMn2", "space_group": "P6_3/mmc", "share_of_atoms": 0.125, "formation_energy_eV_per_atom": -0.192, "structure_is_from": "the Materials Project"}], "energy_above_that_mixture_meV_per_atom": 85}, "structure": {"cell": {"a": 4.596, "b": 6.392, "c": 14.056}, "sites": [["Hf", "4g", 0, 0.2502, 0], ["Hf", "8l", 0, 0.2477, 0.337], ["Mn", "2b", 0, 0.5, 0.5], ["Ir", "2c", 0.5, 0.5, 0], ["Ir", "4i", 0, 0, 0.1583], ["Ir", "4j", 0.5, 0, 0.318]], "relaxed_in": "r²SCAN", "before_relaxation": {"source": "a calculated one from the Alexandria database", "space_group": "Immm", "cell": {"a": 4.617, "b": 6.466, "c": 13.987}, "sites": [["Hf", "4g", 0, 0.2494, 0], ["Hf", "8l", 0, 0.2493, 0.3363], ["Mn", "2b", 0, 0.5, 0.5], ["Ir", "2c", 0.5, 0.5, 0], ["Ir", "4i", 0, 0, 0.1598], ["Ir", "4j", 0.5, 0, 0.3222]]}}, "notes_on_the_results": {"notes": ["This is the lowest state found from six collinear starts. With the two compared states relaxed and with the full k-points, this state lies 27 meV per Mn below parallel spins."]}, "run_times": {"relaxation_and_ground_state": ["The learned potential PET-OMat, first guess at the structure, which DFT may not use (12 atoms): 9 s on 4 vCPUs (AMD EPYC).", "r²SCAN single point, 4 runs (12 atoms): from 25 s (240 k-points, light settings) to 46 s (48 k-points, spin-polarised) on 4 vCPUs (Intel Xeon), summing to 2.1 min.", "r²SCAN single point, 16 runs: from 21 s (12 atoms, 240 k-points, spin-polarised, light settings) to 2.5 min (24 atoms, 120 k-points, spin-polarised, light settings) on 16 vCPUs (Intel Xeon), summing to 16 min.", "r²SCAN relaxation, 5 runs: from 22 s (12 atoms, 200 k-points, 6 steps) to 3.1 min (24 atoms, 100 k-points, spin-polarised, 15 steps) on 16 vCPUs (Intel Xeon), summing to 8.7 min.", "r²SCAN single point with band energies (12 atoms, 240 k-points, bands at 220 k-points): 25 s on 16 vCPUs (Intel Xeon).", "r²SCAN single point with density of states (12 atoms, 135 k-points, 1,080-point k-mesh for the density of states): 12 s on 16 vCPUs (AMD EPYC).", "r²SCAN+SOC single point with density of states (12 atoms, 135 k-points, 1,080-point k-mesh for the density of states): 2.4 min on 16 vCPUs (Intel Xeon).", "Together these used 7.7 vCPU-hours."]}}